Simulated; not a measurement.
{"formula": "DyCoSi", "space_group": "Pnma", "property": "orbital make-up of the electronic states", "method": {"name": "r²SCAN, with Löwdin's projections of the states", "program": "our DFT code", "known_error": "In our tests on 61 crystals, our DFT code and VASP agreed within 0.05 eV on a centre and 1 point on a share nine times in ten, but another choice of orbitals often changes a share by 10 to 60% of itself, and typically moves a centre by 0.1 eV, or by 0.3 for an early metal's d and 0.7 for a metal's p."}, "notes": ["Our DFT code projects the states on free atoms' orbitals, made orthogonal by Löwdin's method, and our own script averages over energy, so counts and shares are approximate.", "A shell's centre is the mean energy of the middle 80% of its filled states, over all its element's atoms, and its marks are the means around their 10% and 90% points. Its count includes its share of the bonds, so a formally empty shell has one too.", "Energies are from the Fermi level, and states are counted down to −12 eV, or −17 for Dy 5d and Si 3p. A shell may have gaps between its marks, so its centre is a mean and needn't be a level. Weight in a distant band can pull a mark far out, and the centre too.", "Densities of states are of both spins, and are converged to about 5%, except beside narrow peaks and in dips. Those at the Fermi level are averaged over about 0.1 eV, so beside a steep edge they take in its tail.", "The rest of the states lies in shells that aren't named, such as most elements' outer s, or in no orbital, as between the atoms. Most metals' empty p shells aren't projected on, so their neighbours' counts and shares take in part of that weight.", "The d shell of Dy is wide enough to take in part of the neighbours' states, so its weight in the filled states and at the Fermi level can be too high.", "The remaining notes are on the crystal's structure and ground state.", "A real form can lie above another if it is made at high pressure or temperature. DFT can also misrank two forms, as r²SCAN puts rutile above anatase, and hcp Co above bcc.", "Dy is calculated as trivalent, with its 4f electrons held in the core, so their moment and levels are left out. Its PAW file is pslibrary's, regenerated with an added f projector that was set by agreement with VASP.", "r²SCAN puts the magnetic metals Cr, Fe and Co too low in energy beside many of their compounds, so one that has been made can seem unstable, most of all where that element is among its competing phases.", "r²SCAN can give a metal moments that are too large, or that the real one lacks, and can choose the wrong order."], "caution": "The crystal's structure or ground state is in some doubt; see the notes after the results.", "structure": {"cell": {"a": 6.932, "b": 4.217, "c": 6.779}, "sites": [["Dy", "4c", 0.0233, 0.25, 0.1888], ["Co", "4c", 0.3516, 0.25, 0.9313], ["Si", "4c", 0.1927, 0.25, 0.6073]], "relaxed_in": "r²SCAN", "starting_structure": "a measured one from the Crystallography Open Database"}, "values": {"filled_shells": {"Dy 5d": {"electrons_per_atom": 2.4, "centre_eV": -2.58, "lower_mark_eV": -7.1, "upper_mark_eV": -0.4}, "Co 3d": {"electrons_per_atom": 7.9, "centre_eV": -1.91, "lower_mark_eV": -3.4, "upper_mark_eV": -0.7}, "Si 3p": {"electrons_per_atom": 3.0, "centre_eV": -3.02, "lower_mark_eV": -4.8, "upper_mark_eV": -0.8}}, "states_at_the_fermi_level_per_eV_per_atom": 0.65, "mean_states_per_eV_per_atom_in_ranges_from_the_fermi_level": {"−1.5 to 0 eV": 1.03, "−0.3 to 0 eV": 0.54, "0 to 0.3 eV": 0.49, "0 to 1.5 eV": 0.46}, "shares_at_the_fermi_level_percent": {"Co 3d": 42, "Dy 5d": 30, "Si 3p": 19, "the rest": 9}, "states_at_the_fermi_level_per_eV_per_atom_of_its_element": {"Dy 5d": 0.58, "Co 3d": 0.82, "Si 3p": 0.37}}, "ground_state": {"method": "r²SCAN", "program": "our DFT code", "energy_above_hull_meV_per_atom": 42, "magnetic_order_without_4f_moments": "antiferromagnetic"}, "notes_on_the_results": {"notes": ["Within 1.5 eV of the Fermi level the density of states, per eV and atom and averaged over about 0.1 eV, is highest (1.71) at −1.15 eV. It stays above half of that from −2.28 to −0.48 eV, which reaches beyond those 1.5 eV. Within 1.5 eV of the Fermi level it is lowest (0.25) at +0.45 eV.", "The remaining notes are on the crystal's structure and ground state.", "The crystal lies 42 meV per atom above another structure of this formula, one built by analogy with a form of TbCoSi, in space group P4/nmm."]}, "run_times": {"this_property": ["Our DFT code, r²SCAN single point with density of states (12 atoms, 270 k-points, 1,600-point k-mesh for the density of states, spin-polarised): 90 s on 16 vCPUs (AMD EPYC)."]}}